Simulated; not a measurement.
{"formula": "CaCrSi2O6", "space_group": "C2/c", "property": "band gap", "method": {"name": "HSE06, without phonons or spin–orbit coupling", "program": "dft", "known_error": "In our tests on 44 magnetic insulators of 3d metals, HSE06 missed the measured gap, mostly an edge of absorption, by 0.7 eV on average, and was usually too wide."}, "notes": ["Whether the gap is direct is judged in the zone of the magnetic cell, which is twice as large as the crystal's primitive cell and folds its bands.", "Excitations within a partly filled d shell can absorb light far below this gap.", "The remaining notes are on the crystal's structure and ground state.", "r²SCAN+U can choose the wrong magnetic order, or give one to a crystal that really has none."], "caution": "The crystal's structure or ground state is in some doubt; see the notes after the results.", "structure": {"cell": {"a": 9.955, "b": 9.253, "c": 5.216, "beta": 106.08}, "sites": [["Ca", "4e", 0, 0.1978, 0.25], ["Cr", "4e", 0, 0.5946, 0.25], ["Si", "8f", 0.2145, 0.0925, 0.7749], ["O", "8f", 0.1171, 0.4044, 0.137], ["O", "8f", 0.1386, 0.2408, 0.6736], ["O", "8f", 0.1548, 0.0217, 0.0164]], "relaxed_in": "r²SCAN+U (U = 1 eV on Cr)", "starting_structure": "a calculated one from the Materials Project"}, "values": {"band_gap_eV": 3.09, "gap_type": "direct", "least_direct_gap_eV": 3.09, "sizes_of_the_largest_moments_within_atomic_spheres_μB": {"Cr": 3.16}}, "ground_state": {"method": "r²SCAN+U", "program": "dft", "energy_above_hull_meV_per_atom": 77, "band_gap_eV": 1.63, "magnetic_order": "antiferromagnetic"}, "notes_on_the_results": {"notes": ["The remaining notes are on the crystal's structure and ground state.", "The lowest calculated mixture of competing phases rests on the fitted energy of Cr, with which that metal's compounds are usually off by 0.1 eV for each of its atoms, and seldom by over 0.3. Alloys and other metal-rich compounds of Cr are left out in r²SCAN+U, and one of them might lower the mixture."]}, "run_times": {"this_property": ["HSE06 single point with band energies (40 atoms, 20 k-points, bands at 6 k-points, spin-polarised): 1.7 min on 16 vCPUs (AMD EPYC)."]}}